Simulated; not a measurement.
{"formula": "CsKPb2Cl6", "space_group": "R3", "property": "orbital make-up of the electronic states", "method": {"name": "r²SCAN+rVV10, with Löwdin's projections of the states", "program": "our DFT code", "known_error": "In our tests on 61 crystals, our DFT code and VASP agreed within 0.05 eV on a centre and 1 point on a share nine times in ten, but another choice of orbitals often changes a share by 10 to 60% of itself, and typically moves a centre by 0.1 eV, or by 0.3 for an early metal's d and 0.7 for a metal's p."}, "notes": ["Our DFT code projects the states on free atoms' orbitals, made orthogonal by Löwdin's method, and our own script averages over energy, so counts and shares are approximate.", "A shell's centre is the mean energy of the middle 80% of its filled states, over all its element's atoms, and its marks are the means around their 10% and 90% points. Its count includes its share of the bonds, so a formally empty shell has one too.", "Energies are from the valence-band top, and states are counted down to −17 eV. A shell may have gaps between its marks, so its centre is a mean and needn't be a level. Weight in a distant band can pull a mark far out, and the centre too.", "The shares of the highest filled and the lowest empty state are means over any states that are degenerate with them. Those within 0.3 eV can differ, since a flatter band nearby can outweigh that state.", "The rest of the states lies in shells that aren't named, such as most elements' outer s, or in no orbital, as between the atoms. Most metals' empty p shells aren't projected on, so their neighbours' counts and shares take in part of that weight.", "The empty d shell of Cs isn't projected on, so the other atoms' shares take in part of that weight.", "These states are calculated without spin–orbit coupling, which would split Cs 5p and Pb 6p.", "The remaining notes are on the crystal's structure and ground state.", "Without spin–orbit coupling, the gap in r²SCAN+rVV10 of a halide of Tl or Pb is typically about 10% too narrow.", "With spin–orbit coupling a gap in r²SCAN+rVV10 is usually too narrow, so it needn't be nearer the real one than the gap without."], "structure": {"cell": {"a": 7.867, "c": 18.864}, "sites": [["Cs", "3a", 0, 0, 0], ["K", "3a", 0, 0, 0.4754], ["Pb", "3a", 0, 0, 0.2534], ["Pb", "3a", 0, 0, 0.7588], ["Cl", "9b", 0.0161, 0.399, 0.5133], ["Cl", "9b", 0.0208, 0.5795, 0.0151]], "relaxed_in": "r²SCAN+rVV10", "starting_structure": "a calculated one from the Alexandria database"}, "values": {"filled_shells": {"Cs 5p": {"electrons_per_atom": 6.0, "centre_eV": -7.34, "lower_mark_eV": -7.4, "upper_mark_eV": -7.3}, "K 3p": {"electrons_per_atom": 6.0, "centre_eV": -12.72, "lower_mark_eV": -12.7, "upper_mark_eV": -12.7}, "Pb 6s": {"electrons_per_atom": 2.0, "centre_eV": -6.48, "lower_mark_eV": -8.7, "upper_mark_eV": -1.0}, "Pb 6p": {"electrons_per_atom": 1.3, "centre_eV": null, "lower_mark_eV": null, "upper_mark_eV": -2.4}, "Cl 3p": {"electrons_per_atom": 5.6, "centre_eV": -2.37, "lower_mark_eV": -3.8, "upper_mark_eV": -1.6}}, "shares_within_0.3_eV_of_the_valence_band_top_percent": {"Cl 3p": 66, "Pb 6s": 28, "Pb 6p": 4, "the rest": 1}, "shares_within_0.3_eV_of_the_conduction_band_bottom_percent": {"Pb 6p": 80, "Cl 3p": 6, "the rest": 14}, "shares_of_the_highest_filled_state_percent": {"Cl 3p": 67, "Pb 6s": 30, "Pb 6p": 3, "the rest": 1}, "shares_of_the_lowest_empty_state_percent": {"Pb 6p": 82, "Cl 3p": 4, "the rest": 13}}, "ground_state": {"method": "r²SCAN+rVV10", "program": "our DFT code", "energy_above_hull_meV_per_atom": 42, "magnetic_order": "none"}, "notes_on_the_results": {"notes": ["Part of Pb 6p lies far down, among the s bands, which pull its lower mark down to −14.7 eV, and can pull its centre too, which comes out at −5.17 eV, so neither is given as a value.", "The highest energy at which Cs 5p holds most of the states is −7.24 eV, with no empty range between that and the next filled states. The highest energy at which K 3p holds most of the states is −12.69 eV, and the next band begins 4.40 eV above that."]}, "run_times": {"this_property": ["Our DFT code, r²SCAN+rVV10 single point with density of states (10 atoms, 4×4×4 k-mesh, 9×9×9 k-mesh for the density of states): 46 s on 16 vCPUs (Intel Xeon)."]}}